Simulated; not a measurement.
{"formula": "CoIr2", "space_group": "P-3m1", "property": "electric field gradients and quadrupole couplings", "method": {"name": "r²SCAN", "program": "dft", "known_error": "These runs use the DFT code's usual PAW data, as the ground state did."}, "notes": ["The gradients are for atoms at rest. Vzz is the tensor's principal value of largest size. A coupling is the size of eQVzz/h, for the isotope's tabulated quadrupole moment Q (Stone, IAEA, INDC(NDS)-0833, 2021).", "Spin–orbit coupling is left out, which can move the gradients at and beside Ir. In our tests it moved some heavy elements' by next to nothing, and Bi's in Bi₂Se₃ by over half.", "The gradients are those of the magnetic state, whose order, uneven filling of the orbitals or slight distortion can give a site a gradient or an asymmetry that the structure's symmetry forbids. Where it makes a site's atoms differ, the largest is given. An NQR line leaves out the hyperfine field of that order, which would split it.", "The remaining notes are on the crystal's structure and ground state.", "r²SCAN puts the magnetic metals Cr, Fe and Co too low in energy beside many of their compounds, so one that has been made can seem unstable, most of all where that element is among its competing phases.", "r²SCAN can give a metal moments that are too large, or that the real one lacks, and can choose the wrong order."], "caution": "Some of these results are doubtful; see the notes after them.", "structure": {"cell": {"a": 2.677, "c": 6.416}, "sites": [["Co", "1a", 0, 0, 0], ["Ir", "2d", "1/3", "2/3", 0.3224]], "relaxed_in": "r²SCAN", "starting_structure": "a calculated one from the Alexandria database"}, "values": {"sites": {"Co": {"Vzz_1e21_V_per_m2": -1.76, "asymmetry": 0.0, "isotope": "59Co", "quadrupole_coupling_size_MHz": 17.8, "highest_NQR_line_MHz": 3.82}, "Ir": {"Vzz_1e21_V_per_m2": 2.61, "asymmetry": 0.0, "Vzz_axis": "along c", "isotope": "191Ir", "quadrupole_coupling_size_MHz": 51.5, "highest_NQR_line_MHz": 25.7}}}, "ground_state": {"method": "r²SCAN", "program": "dft", "energy_above_hull_meV_per_atom": 38, "magnetic_order": "antiferromagnetic"}, "notes_on_the_results": {"notes": ["At Ir, a coarser mesh of k-points changes the gradient by 5%.", "By Löwdin's projections in the DFT code, Ir's d orbitals hold 7.93 electrons, and dxy + dx²−y² − (dxz + dyz)/2 − dz² is −0.13, with z along the axis of Vzz. These counts move charge from anions to cations, so they compare only between sites with like neighbours, and to about 0.03 electron. A positive imbalance makes Vzz more positive, but uneven p orbitals, which aren't counted, often outweigh it.", "The gradient at Ir is less sure than the known error says.", "At Co, a coarser mesh of k-points may change the gradient by up to a quarter, or by 0.04 × 10²¹ V/m² where it is small."]}, "run_times": {"this_property": ["r²SCAN single point with electric field gradients (6 atoms, 6,300 k-points, spin-polarised): 45 s on 16 vCPUs (Intel Xeon).", "r²SCAN single point with electric field gradients on a coarser k-mesh as a check (6 atoms, 2,304 k-points, spin-polarised): 2.6 min on 4 vCPUs (Intel Xeon).", "r²SCAN single point (6 atoms, 1,296 k-points, spin-polarised): 44 s on 4 vCPUs (AMD EPYC).", "Together these used 25 vCPU-minutes."]}}